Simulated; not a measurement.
{"formula": "C18H12CuS12", "space_group": "P-1", "property": "plasma frequency and Fermi velocity", "method": {"name": "r²SCAN+rVV10", "program": "The DFT code and BoltzTraP2 26.3.1", "known_error": "In our tests on 28 metals, its plasma frequencies missed the measured ones by 13% in the median and were mostly too high, most of all in the magnets Fe and FeSn, at 1.7 and 2.6 times the measured."}, "notes": ["BoltzTraP2 interpolated the bands from 866 irreducible k-points. The sums over the Fermi surface are at 300 K, without spin–orbit coupling. The plasma frequency is Drude's, unscreened. All electrons are taken to have one mean free path λ, which isn't calculated. Correlations that make electrons heavier are left out.", "These are the figures of the magnetic order that is given, and can change much with that order.", "The remaining notes are on the crystal's structure and ground state.", "Without a U, r²SCAN+rVV10 can turn an insulating salt or complex with moments into a metal.", "r²SCAN+rVV10 can give a metal moments that are too large, or that the real one lacks, and can choose the wrong order."], "values": {"plasma_frequency_eV": 0.91, "rms_fermi_velocity_1e5_m_per_s": 2.51, "resistivity_times_mean_free_path_1e-16_ohm_m2": 157, "lowest_plasma_frequency_eV": 0.48, "highest_plasma_frequency_eV": 1.35, "resistivity_times_mean_free_path_along_best_axis_1e-16_ohm_m2": 76.5, "resistivity_times_mean_free_path_along_worst_axis_1e-16_ohm_m2": 478}, "structure": {"cell": {"a": 6.394, "b": 7.232, "c": 12.006, "alpha": 89.85, "beta": 96.87, "gamma": 103.83}, "sites": [["Cu", "1a", 0, 0, 0], ["C", "2i", 0.1039, 0.1145, 0.2529], ["C", "2i", 0.1051, 0.5824, 0.1819], ["C", "2i", 0.2317, 0.5413, 0.0855], ["C", "2i", 0.2792, 0.6315, 0.2789], ["C", "2i", 0.3057, 0.1119, 0.223], ["C", "2i", 0.3707, 0.2151, 0.4329], ["C", "2i", 0.462, 0.2745, 0.5403], ["C", "2i", 0.4757, 0.5766, 0.1321], ["C", "2i", 0.477, 0.6301, 0.2517], ["H", "2i", 0.0236, 0.5417, 0.8019], ["H", "2i", 0.0286, 0.7013, 0.1633], ["H", "2i", 0.1699, 0.3939, 0.0551], ["H", "2i", 0.2111, 0.6338, 0.0152], ["H", "2i", 0.4226, 0.3089, 0.9111], ["H", "2i", 0.4623, 0.5511, 0.8761], ["S", "2i", 0.095, 0.1758, 0.3913], ["S", "2i", 0.1298, 0.9397, 0.839], ["S", "2i", 0.2609, 0.6892, 0.4165], ["S", "2i", 0.3068, 0.3126, 0.6437], ["S", "2i", 0.3435, 0.0533, 0.0905], ["S", "2i", 0.4779, 0.8279, 0.6704]], "relaxed_in": "r²SCAN+rVV10", "starting_structure": "a measured one from the Crystallography Open Database"}, "ground_state": {"method": "r²SCAN+rVV10", "program": "dft", "energy_above_hull_meV_per_atom": 199, "magnetic_order": "antiferromagnetic"}, "notes_on_the_results": {"notes": ["The plasma frequency is 1.35 eV at 26° from [111], 0.65 at 11° from [10−1] and 0.48 at 26° from [1−11], with a root mean square of 0.91. On their own k-mesh, these sums have 0.062 states per eV and atom at the Fermi level.", "The resistivity times λ is 76.5 × 10⁻¹⁶ Ω m² at 25° from [111], 255 at 13° from [10−1] and 478 at 17° from [1−10], with a harmonic mean of 157.", "The remaining notes are on the crystal's structure and ground state.", "The ground state's Fermi level lies about 0.6 eV below a gap of about 1.2 eV, with 6 holes between them for every 86 atoms."]}, "run_times": {"this_property": ["r²SCAN+rVV10 single point with band energies, 15 runs (86 atoms, 96 k-points, spin-polarised): from 2.4 min (bands at 42 k-points) to 6.1 min (bands at 320 k-points) on 16 vCPUs (AMD EPYC), summing to 69 min.", "BoltzTraP2, band interpolation and Boltzmann transport, 4 runs (86 atoms, 12 bands): from 2 s (42 irreducible k-points) to 7 s (866 irreducible k-points) on 4 vCPUs (Intel Xeon), summing to 13 s.", "Together these used 18 vCPU-hours."]}}